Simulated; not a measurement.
{"material": "Ag(111) on CaCO₃(10−14) (calcite structure)", "family": "metal films on oxides and halides", "design": {"metal": "Ag(111)", "substrate": "CaCO3(10-14)"}, "interface": "Ag(111) on CaCO₃(10−14) (calcite structure)", "metal_structure": "fcc", "model": "A clean film on a clean face, at 0 K. It is strained to a common cell with at least six of its atoms to a layer, and never to a smaller one or a multiple of that, even where the two lattices match, so it usually meets the face at many different sites. The work of adhesion is the work to part them, or twice the metal's surface energy if that is less. The contact angle follows from it by the Young–Dupré equation.", "method": "r²SCAN+rVV10 with PAW at 450 eV, in the DFT code. The learned potential PET-MAD searched for the face's reconstruction and the film's placing, and DFT relaxed the lowest that it found, with the ceramic's lower half held and the film's outer layers rigid. There is no dipole correction. Each material's crystal and surface energy, and an insulator's band edges, were calculated once beforehand, and aren't among this design's timed runs.", "check_against_measurements": {"summary": "The work of adhesion was compared with published wetting, mostly read at second hand (Harding 1970, Ogino 1973, Li 1992, Gladkikh 2015, and others). Nearly all is of liquid drops, whose works were divided by 0.78, the median ratio of the liquids' measured tensions to the calculated surface energies. On 46 pairs, changes were 0.73 J/m² off, against 0.84 for predicting none, but changes of substrate alone were no better than predicting none, and Fe, Co and Ni on silica came out about 1 J/m² too low. So the least change is supported only for a change of metal. A single contact angle, fitted to all pairs, does better, at 0.60. Pairs that reacted in the laboratory were left out, though some are allowed here, such as Ti on MgO. The angle was not scored, and the height and the barrier are unchecked. Three pairs that were found later, on Y₂O₃ and BaTiO₃, were missed by 0.4 to 0.6 J/m², and leave those figures nearly as they are. Only 16 of the listed crystals were compared, so the rest are unchecked, as are films of Sb, Bi and compounds.", "properties": {"work of adhesion": {"bar": "missed, with an error in a change of 0.73 J/m² where at most 0.45 was allowed, and 73% of signs right where 80% were needed", "least_change_taken_as_resolved": "0.8 J/m²"}}, "failed": {"a work of adhesion's change between two substrates": "an error in a change of 0.68 J/m², against a bar of 0.45 and 0.60 for predicting no change"}}, "work_of_adhesion_J_per_m2": 0.5, "work_to_part_J_per_m2": 0.5, "work_to_part_before_sides_relax_J_per_m2": 0.52, "work_to_part_by_PET_MAD_J_per_m2": 0.27, "given_back_as_sides_relax_J_per_m2": {"film": 0.01, "ceramic": 0.01}, "contact_angle_degrees": 127, "metal_surface_energy_J_per_m2": 1.24, "ceramic_surface_energy_mean_of_both_faces_J_per_m2": 0.64, "first_layer_above_highest_ceramic_atom_angstrom": 2.52, "first_layer_to_nearest_ceramic_atom": {"Ag–O": {"least_angstrom": 2.51, "mean_angstrom": 3.09, "film_atoms": 11, "film_atoms_near_the_least": 3, "near_means_within_angstrom": 0.35}, "Ag–Ca": {"least_angstrom": 3.36, "mean_angstrom": 3.72, "film_atoms": 11, "film_atoms_near_the_least": 7, "near_means_within_angstrom": 0.35}, "Ag–C": {"least_angstrom": 3.28, "mean_angstrom": 3.71, "film_atoms": 11, "film_atoms_near_the_least": 4, "near_means_within_angstrom": 0.35}}, "in_the_top_angstrom_of_a_cell_of_the_bare_face": "4 O, 2 C and 2 Ca", "area_angstrom2": 80.3, "film_principal_strains": [0.0623, -0.0448], "angle_as_laid_between_film_shortest_in_plane_bond_and_face_shortest_repeat_degrees": 15.0, "k_mesh": [3, 3, 1], "electron_barrier_with_HSE06_edges_eV": 3.66, "ceramic_HSE06_gap_on_its_mesh_eV": 7.19, "barrier_range_over_the_middle_atoms_eV": 0.24, "barrier_definition": "The bulk's HSE06 conduction edge, lined up on the electrostatic potential at the slab's middle atoms, less the slab's r²SCAN+rVV10 Fermi level. The range is the span of those atoms' line-ups. That span is between single sites of a thin, relaxed slab, and isn't the mean's error. In 173 test designs the innermost atoms alone moved the mean by at most about 0.25 eV.", "bulk_HSE06_and_r2SCAN_edges_seconds_on_16_CPUs": 52, "crystals": ["CaCO₃ is indexed in R-3c, with a = 4.994 Å, c = 16.799 Å, as DFT relaxed it. It started from the Crystallography Open Database's entry 9000965, which PET-MAD relaxed first."], "structure_relaxed_by_PET_MAD": {"cell_angstrom": [[-6.827, -4.242, 0.0], [5.271, -8.483, 0.0], [0.0, 0.0, 28.091]], "elements": ["O", "O", "O", "O", "Ca", "Ca", "C", "C", "C", "C", "O", "O", "Ca", "Ca", "O", "O", "O", "O", "O", "O", "O", "O", "O", "O", "Ca", "Ca", "C", "C", "C", "C", "O", "O", "Ca", "Ca", "O", "O", "O", "O", "O", "O", "O", "O", "O", "O", "Ca", "Ca", "C", "C", "C", "C", "O", "O", "Ca", "Ca", "O", "O", "O", "O", "O", "O", "Ag", "Ag", "Ag", "Ag", "Ag", "Ag", "Ag", "Ag", "Ag", "Ag", "Ag", "Ag", "Ag", "Ag", "Ag", "Ag", "Ag", "Ag", "Ag", "Ag", "Ag", "Ag", "Ag", "Ag", "Ag", "Ag", "Ag", "Ag", "Ag", "Ag", "Ag", "Ag", "Ag", "Ag", "Ag", "Ag", "Ag", "Ag", "Ag", "Ag", "Ag", "Ag", "Ag", "Ag"], "positions_angstrom": [[-3.015, -3.87, 5.501], [-0.38, -8.112, 5.501], [1.241, -3.108, 5.5], [3.876, -7.35, 5.5], [-2.414, -7.395, 6.257], [-5.049, -3.153, 6.257], [-5.363, -6.307, 6.18], [-2.728, -10.549, 6.18], [-1.981, -4.134, 6.18], [0.654, -8.376, 6.18], [-6.123, -5.259, 6.097], [-3.488, -9.5, 6.097], [0.985, -5.25, 6.256], [3.62, -9.492, 6.256], [-1.379, -5.281, 6.095], [1.256, -9.523, 6.095], [-4.334, -6.256, 6.98], [-1.699, -10.497, 6.98], [-1.476, -3.235, 6.979], [1.159, -7.477, 6.979], [0.991, -4.506, 8.45], [3.626, -8.748, 8.45], [-4.381, -3.479, 8.451], [-1.745, -7.721, 8.451], [-1.018, -3.572, 9.227], [1.618, -7.813, 9.227], [-1.407, -6.753, 9.227], [-4.042, -2.511, 9.227], [2.007, -4.632, 9.227], [-0.628, -0.39, 9.227], [-2.085, -5.661, 9.227], [0.55, -9.902, 9.227], [-4.431, -5.692, 9.227], [-1.796, -9.934, 9.227], [0.05, -1.483, 9.227], [2.686, -5.724, 9.227], [-3.039, -2.653, 10.017], [-0.396, -6.864, 10.021], [-4.503, -7.918, 10.027], [-1.839, -12.158, 10.02], [-4.572, -5.425, 11.525], [-1.815, -9.273, 11.526], [-0.952, -3.745, 11.588], [2.245, -8.252, 11.475], [-3.81, -8.26, 12.224], [-1.066, -12.448, 12.245], [-0.177, -3.041, 12.36], [2.646, -7.292, 12.235], [-3.614, -5.209, 12.36], [-0.756, -9.256, 12.272], [-0.518, -1.828, 12.609], [2.003, -6.173, 12.25], [-0.351, -5.999, 12.246], [-2.919, -2.003, 12.222], [-2.72, -6.114, 12.543], [-0.035, -10.325, 12.361], [0.84, -3.61, 12.874], [3.684, -7.454, 12.968], [-3.624, -4.105, 13.011], [-0.447, -8.202, 12.921], [1.502, -12.746, 15.495], [0.604, -15.465, 15.54], [2.643, -17.378, 15.548], [-0.554, -10.836, 15.558], [-2.372, -16.245, 15.575], [-0.308, -18.173, 15.526], [1.782, -20.074, 15.426], [-1.453, -13.552, 15.563], [3.552, -14.689, 15.534], [-1.215, -20.867, 15.4], [-4.408, -14.287, 15.597], [1.093, -11.077, 17.902], [0.205, -13.763, 17.874], [2.249, -15.707, 17.898], [4.332, -17.617, 17.871], [-2.767, -14.546, 17.918], [-0.707, -16.473, 17.901], [1.346, -18.409, 17.874], [-1.889, -11.84, 17.871], [-3.691, -17.248, 17.884], [-1.624, -19.173, 17.863], [0.435, -21.075, 17.834], [0.686, -9.379, 20.238], [-0.218, -12.079, 20.238], [1.84, -14.007, 20.238], [3.898, -15.935, 20.238], [-3.18, -12.85, 20.238], [-1.122, -14.778, 20.238], [0.936, -16.706, 20.238], [2.994, -18.634, 20.238], [-4.084, -15.549, 20.238], [-2.026, -17.477, 20.238], [0.033, -19.405, 20.238], [1.455, -12.464, 22.591], [0.552, -15.164, 22.591], [2.61, -17.092, 22.591], [-0.603, -10.536, 22.591], [-2.41, -15.935, 22.591], [-0.352, -17.863, 22.591], [1.706, -19.791, 22.591], [-1.506, -13.235, 22.591], [3.514, -14.392, 22.591], [-1.256, -20.562, 22.591], [-4.468, -14.007, 22.591]]}, "structure_relaxed_by_DFT": {"cell_angstrom": [[-6.827, -4.242, 0.0], [5.271, -8.483, 0.0], [0.0, 0.0, 28.091]], "elements": ["O", "O", "O", "O", "Ca", "Ca", "C", "C", "C", "C", "O", "O", "Ca", "Ca", "O", "O", "O", "O", "O", "O", "O", "O", "O", "O", "Ca", "Ca", "C", "C", "C", "C", "O", "O", "Ca", "Ca", "O", "O", "O", "O", "O", "O", "O", "O", "O", "O", "Ca", "Ca", "C", "C", "C", "C", "O", "O", "Ca", "Ca", "O", "O", "O", "O", "O", "O", "Ag", "Ag", "Ag", "Ag", "Ag", "Ag", "Ag", "Ag", "Ag", "Ag", "Ag", "Ag", "Ag", "Ag", "Ag", "Ag", "Ag", "Ag", "Ag", "Ag", "Ag", "Ag", "Ag", "Ag", "Ag", "Ag", "Ag", "Ag", "Ag", "Ag", "Ag", "Ag", "Ag", "Ag", "Ag", "Ag", "Ag", "Ag", "Ag", "Ag", "Ag", "Ag", "Ag", "Ag"], "positions_angstrom": [[-3.015, -3.87, 5.501], [-0.38, -8.112, 5.501], [1.241, -3.108, 5.5], [3.876, -7.35, 5.5], [-2.414, -7.395, 6.257], [-5.049, -3.153, 6.257], [-5.363, -6.307, 6.18], [-2.728, -10.549, 6.18], [-1.981, -4.134, 6.18], [0.654, -8.376, 6.18], [-6.123, -5.259, 6.097], [-3.488, -9.5, 6.097], [0.985, -5.25, 6.256], [3.62, -9.492, 6.256], [-1.379, -5.281, 6.095], [1.256, -9.523, 6.095], [-4.334, -6.256, 6.98], [-1.699, -10.497, 6.98], [-1.476, -3.235, 6.979], [1.159, -7.477, 6.979], [0.991, -4.506, 8.45], [3.626, -8.748, 8.45], [-4.381, -3.479, 8.451], [-1.745, -7.721, 8.451], [-1.018, -3.572, 9.227], [1.618, -7.813, 9.227], [-1.407, -6.753, 9.227], [-4.042, -2.511, 9.227], [2.007, -4.632, 9.227], [-0.628, -0.39, 9.227], [-2.085, -5.661, 9.227], [0.55, -9.902, 9.227], [-4.431, -5.692, 9.227], [-1.796, -9.934, 9.227], [0.05, -1.483, 9.227], [2.686, -5.724, 9.227], [-3.034, -2.651, 10.011], [-0.39, -6.861, 10.011], [-4.497, -7.914, 10.018], [-1.836, -12.153, 10.011], [-4.576, -5.381, 11.488], [-1.811, -9.251, 11.479], [-0.899, -3.754, 11.546], [2.248, -8.244, 11.443], [-3.783, -8.245, 12.227], [-1.049, -12.429, 12.259], [-0.144, -3.016, 12.312], [2.661, -7.271, 12.187], [-3.595, -5.177, 12.306], [-0.75, -9.237, 12.228], [-0.516, -1.806, 12.536], [2.014, -6.151, 12.187], [-0.335, -5.988, 12.248], [-2.917, -1.97, 12.228], [-2.705, -6.094, 12.461], [-0.026, -10.307, 12.3], [0.878, -3.553, 12.85], [3.698, -7.424, 12.921], [-3.586, -4.079, 12.967], [-0.451, -8.191, 12.891], [1.492, -12.758, 15.458], [0.596, -15.483, 15.498], [2.634, -17.39, 15.516], [-0.559, -10.848, 15.507], [-2.38, -16.258, 15.534], [-0.321, -18.181, 15.493], [1.77, -20.083, 15.414], [-1.465, -13.562, 15.52], [3.543, -14.705, 15.49], [-1.215, -20.879, 15.391], [-4.41, -14.301, 15.563], [1.083, -11.076, 17.827], [0.194, -13.768, 17.801], [2.242, -15.704, 17.822], [4.319, -17.62, 17.799], [-2.77, -14.548, 17.842], [-0.715, -16.47, 17.829], [1.333, -18.408, 17.808], [-1.894, -11.839, 17.803], [-3.705, -17.248, 17.813], [-1.633, -19.174, 17.796], [0.427, -21.076, 17.78], [0.682, -9.387, 20.124], [-0.222, -12.086, 20.124], [1.837, -14.014, 20.124], [3.895, -15.942, 20.124], [-3.183, -12.857, 20.124], [-1.125, -14.785, 20.124], [0.933, -16.713, 20.124], [2.991, -18.642, 20.124], [-4.087, -15.557, 20.124], [-2.029, -17.485, 20.124], [0.029, -19.413, 20.124], [1.452, -12.472, 22.477], [0.548, -15.171, 22.477], [2.606, -17.099, 22.477], [-0.606, -10.544, 22.477], [-2.414, -15.942, 22.477], [-0.356, -17.87, 22.477], [1.702, -19.798, 22.477], [-1.51, -13.243, 22.477], [3.51, -14.4, 22.477], [-1.259, -20.57, 22.477], [-4.472, -14.014, 22.477]]}, "run_times": ["search of a film's placings with PET-MAD (104 atoms): 146 s on 16 vCPUs (AMD EPYC).", "r²SCAN+rVV10 relaxation of a slab, 5 runs (44 to 104 atoms): 60 to 265 s each on 16 vCPUs (AMD EPYC, Intel Xeon).", "r²SCAN+rVV10 levels of a slab (104 atoms): 64 s on 16 vCPUs (AMD EPYC)."]}